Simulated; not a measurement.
{"material": "amorphous Sb₄₀Ge₁₄Se₄₆", "family": "selector and phase-change alloys", "design": {"base": "Se", "second": "Ge", "second_percent": 14, "third": "Sb", "third_percent": 40, "fourth": null, "fourth_percent": 0}, "nominal_atomic_percent": {"Ge": 14.0, "Sb": 40.0, "Se": 46.0}, "method": "One cell of this glass, which learned potentials quenched from the melt and DFT then relaxed. One cell's values scatter about the glass's. The melts were cooled under a load, which was chosen to bring six trial glasses near their measured densities. So fast a quench leaves more disorder than a real glass has, and the composition may really crystallise or unmix. VASP then calculated the cells in r²SCAN+rVV10 at one k-point, without spin. A cell counts as relaxed if no force is over 0.15 eV/Å. A learned potential proposes how the ions follow a strain or a field, and directions in which it slides are pinned. That can leave one cell's modulus a fifth too high. The moduli are Voigt's averages, an upper bound. Neighbours are counted within 0.4 Å of the sum of their covalent radii but not across four-membered rings, and their means are over the atoms. The mean bond length averages each kind of bond's median. The formation energy is from the elements' crystals and molecules, whose runs had their own cutoff and k-meshes, with no correction. The electrons' responses are plain r²SCAN's. The spectrum is of independent electrons on a finer mesh, with the empty bands raised by HSE06's shift. Tauc's line is fitted where α is 100,000 to 400,000 per cm. The index is at 1550 nm, from that spectrum alone. The index leaves out the defects' absorption, below the Tauc gap or under 0.25 eV in r²SCAN. A nearly gapless cell's index can be a fifth from the others'.", "check_against_measurements": {"summary": "Against measurements on chalcogenide films and glasses, this method's mean error, and its root-mean-square error in a change, were: density 3% low and 4% (32 cases, and 1 with no value); Young's modulus 14% low and 20% (32 cases); index 7% high and 11% (18 cases); dielectric constant κ 4% high and 24% (8 cases, and 2 with no value); Tauc gap 22% low and 29% (27 cases). Over amorphous materials of all sorts, they were 1% high and 2% for 50 bond lengths, and 1% high and 13% for 53 coordination numbers. Between like materials the Tauc gap did no better than predicting no change. There were too few cases to judge dielectric constant κ. No formation energy or thermal conductivity was compared.", "properties": {"density": {"bar": "met", "least_change_taken_as_resolved": "10%"}, "Young's modulus": {"bar": "missed, with an error in a change of 20%, against a bar of 13% and 44% for predicting no change", "least_change_taken_as_resolved": "22%"}, "refractive index": {"bar": "missed, with an error in a change of 11%, against a bar of 3.5% and 22% for predicting no change", "least_change_taken_as_resolved": "13%"}, "mean bond length": {"bar": "missed, with an error in a change of 2.7% among films, against a bar of 2% and 22% for predicting no change", "least_change_taken_as_resolved": "4%"}, "mean coordination number": {"bar": "missed, with an error in a change of 13% (15% among films), against a bar of 10% and 69% for predicting no change", "least_change_taken_as_resolved": "17%"}}, "failed": {"Tauc gap, between like materials": "an error in a change of 29%, against a bar of 9% and 24% for predicting no change"}}, "atoms_in_the_cell": {"Ge": 14, "Sb": 40, "Se": 46}, "density_g_per_cm3": 5.223, "youngs_modulus_gpa": 25.447, "mean_coordination": 2.72, "mean_bond_length_angstrom": 2.623, "formation_energy_ev_per_atom": -0.109, "static_dielectric_constant": 22.411, "refractive_index": 3.792, "tauc_gap_ev": 0.788, "bulk_modulus_gpa": 17.688, "shear_modulus_gpa": 10.096, "electronic_dielectric_constant": 12.699, "hse06_gap_between_levels_at_gamma_ev": 1.09, "failures": [], "structure_from_the_learned_potential": {"cubic_cell_side_angstrom": 14.347, "positions_angstrom": {"Ge": [[0.568, 1.405, 4.458], [11.985, 5.683, 13.218], [2.597, 11.202, 7.681], [8.655, 0.96, 11.518], [10.157, 0.782, 0.561], [14.195, 10.793, 11.321], [4.088, 9.143, 0.811], [7.805, 0.276, 3.416], [14.181, 10.297, 5.889], [13.739, 14.178, 0.86], [11.443, 12.226, 12.082], [5.602, 7.73, 4.07], [12.06, 0.28, 11.798], [0.947, 3.016, 7.954]], "Sb": [[4.474, 7.886, 6.466], [5.73, 10.033, 2.73], [4.173, 1.756, 6.319], [12.002, 8.312, 12.967], [9.707, 4.962, 0.134], [4.683, 1.622, 1.954], [2.781, 12.152, 2.18], [12.538, 10.643, 2.391], [2.505, 0.262, 0.711], [10.825, 8.78, 6.36], [4.126, 4.311, 14.023], [10.123, 4.166, 10.129], [0.089, 0.42, 10.462], [13.917, 8.201, 10.779], [1.773, 9.494, 4.154], [1.361, 2.09, 12.43], [5.717, 1.98, 13.657], [4.584, 4.451, 11.138], [7.106, 7.069, 8.918], [4.242, 12.859, 8.953], [1.726, 4.721, 11.226], [9.478, 6.915, 10.676], [11.066, 1.499, 4.468], [12.195, 3.483, 2.67], [7.68, 0.871, 7.445], [9.296, 10.474, 12.134], [5.502, 13.559, 6.45], [13.539, 5.297, 4.467], [7.034, 4.721, 7.178], [7.537, 8.669, 0.879], [8.275, 11.649, 7.803], [9.236, 12.382, 4.166], [3.435, 9.617, 10.99], [12.161, 4.731, 7.013], [0.087, 7.931, 0.25], [4.254, 5.718, 2.979], [5.886, 10.536, 9.433], [9.341, 8.251, 3.186], [3.671, 0.336, 12.448], [6.683, 11.91, 11.816]], "Se": [[13.99, 5.349, 0.178], [11.753, 1.937, 13.583], [2.568, 0.241, 4.524], [5.981, 2.708, 8.487], [2.171, 7.225, 5.359], [7.724, 6.653, 4.403], [13.617, 8.349, 2.88], [7.283, 1.976, 5.016], [1.511, 5.168, 8.64], [8.694, 13.956, 13.48], [8.383, 3.286, 11.919], [3.68, 10.737, 5.598], [0.469, 12.144, 7.23], [0.036, 2.086, 2.202], [1.942, 11.897, 11.206], [5.9, 13.706, 2.34], [11.441, 13.697, 1.93], [6.048, 5.35, 1.089], [9.932, 9.877, 8.59], [5.419, 8.974, 13.211], [4.929, 6.885, 10.298], [9.057, 10.728, 0.357], [6.864, 14.234, 10.426], [9.943, 13.467, 6.368], [10.251, 3.197, 6.26], [13.286, 2.189, 8.848], [2.492, 1.282, 8.3], [10.275, 6.469, 7.496], [13.278, 8.473, 7.149], [12.474, 4.418, 11.245], [1.767, 7.711, 12.093], [13.154, 0.409, 5.587], [8.756, 2.062, 1.984], [10.819, 6.536, 1.968], [12.539, 11.808, 9.959], [10.471, 0.664, 10.029], [12.161, 11.186, 4.912], [2.808, 7.186, 1.373], [2.168, 9.081, 8.697], [4.653, 5.225, 6.369], [13.28, 11.46, 13.495], [8.277, 6.599, 13.008], [1.047, 3.594, 5.475], [2.334, 10.617, 0.172], [7.662, 10.669, 5.472], [0.175, 12.515, 2.727]]}}, "structure_relaxed_by_dft": {"cubic_cell_side_angstrom": 14.465, "positions_angstrom": {"Ge": [[0.643, 1.347, 4.411], [12.07, 5.724, 13.315], [2.609, 11.188, 7.702], [8.684, 0.985, 11.653], [10.262, 0.689, 0.621], [14.18, 10.918, 11.344], [4.142, 9.349, 0.75], [7.877, 0.303, 3.51], [14.267, 10.288, 5.932], [13.839, 13.974, 0.9], [11.494, 12.399, 12.2], [5.712, 7.898, 4.045], [12.11, 0.342, 11.995], [1.02, 2.826, 8.042]], "Sb": [[4.579, 8.064, 6.446], [5.876, 10.144, 2.617], [4.228, 1.737, 6.39], [12.038, 8.391, 13.128], [9.713, 5.062, 0.089], [4.817, 1.777, 2.063], [2.764, 12.416, 2.178], [12.021, 10.066, 2.693], [2.55, 0.494, 0.877], [10.862, 8.936, 6.452], [4.155, 4.647, 14.122], [10.261, 4.101, 10.161], [0.068, 0.458, 10.695], [13.949, 8.284, 10.924], [1.692, 9.525, 4.138], [1.327, 2.244, 12.603], [5.648, 2.216, 13.81], [4.847, 4.553, 11.304], [7.198, 7.111, 8.916], [4.336, 12.836, 8.914], [1.924, 4.743, 11.27], [9.604, 6.87, 10.585], [11.29, 1.515, 4.604], [12.4, 3.584, 2.868], [7.743, 0.885, 7.499], [9.338, 10.674, 12.178], [5.592, 13.663, 6.449], [13.847, 5.296, 4.673], [7.13, 4.755, 7.157], [7.473, 8.701, 0.661], [8.37, 11.777, 8.036], [9.253, 12.52, 4.331], [3.334, 9.702, 11.05], [12.357, 4.943, 7.184], [14.437, 8.059, 0.338], [4.28, 5.9, 2.997], [6.024, 10.562, 9.471], [9.326, 8.455, 3.011], [3.635, 0.457, 12.682], [6.726, 12.051, 11.848]], "Se": [[14.081, 5.474, 0.192], [11.732, 1.989, 13.757], [2.668, 0.204, 4.559], [6.034, 2.777, 8.526], [2.267, 7.302, 5.393], [7.866, 6.876, 4.507], [13.666, 8.132, 3.077], [7.374, 2.043, 5.102], [1.664, 4.985, 8.675], [8.637, 14.16, 13.658], [8.466, 3.354, 11.918], [3.626, 10.781, 5.558], [0.468, 12.124, 7.3], [0.044, 2.15, 2.231], [1.844, 11.937, 11.179], [6.0, 13.938, 2.31], [11.517, 13.554, 1.843], [6.139, 5.475, 1.147], [9.976, 9.86, 8.734], [5.455, 8.869, 13.283], [4.941, 6.895, 10.18], [8.925, 10.885, 0.257], [6.808, 14.434, 10.592], [10.049, 13.653, 6.455], [10.719, 3.003, 6.652], [13.423, 2.041, 8.908], [2.586, 1.099, 8.387], [10.244, 6.442, 7.117], [13.316, 8.463, 7.2], [12.584, 4.416, 11.368], [1.699, 7.965, 12.306], [13.372, 0.251, 5.496], [8.986, 2.026, 2.116], [10.834, 6.719, 1.859], [12.548, 12.069, 10.034], [10.51, 0.594, 10.181], [12.29, 11.284, 4.969], [2.814, 7.455, 1.438], [2.205, 9.054, 8.755], [4.787, 5.348, 6.288], [13.321, 11.494, 13.566], [8.367, 6.639, 12.926], [1.132, 3.449, 5.613], [2.612, 10.986, 0.007], [7.711, 10.826, 5.704], [0.198, 12.435, 2.642]]}}, "run_times": ["melt and quench on a learned NEP in LAMMPS, and an anneal on PET-MAD-S 1.6, 6 runs (100 atoms): 788 to 822 s each on 4 vCPUs (Intel Xeon).", "r²SCAN+rVV10 relaxation in VASP, 6 runs (100 atoms): 768 to 3,646 s each on 16 vCPUs (AMD EPYC, Intel Xeon).", "r²SCAN response to a field in VASP, 2 runs (100 atoms): 4,082 to 4,621 s each on 16 vCPUs (AMD EPYC).", "r²SCAN+rVV10 force constants in VASP, 2 runs (100 atoms): 488 to 552 s each on 16 vCPUs (AMD EPYC, Intel Xeon).", "r²SCAN+rVV10 elastic constants in VASP, 6 runs (100 atoms): 1,013 to 1,482 s each on 16 vCPUs (AMD EPYC).", "HSE06 levels in VASP, 4 runs (100 atoms): 192 to 231 s each on 16 vCPUs (AMD EPYC).", "r²SCAN optical spectrum in VASP, 4 runs (100 atoms): 593 to 799 s each on 16 vCPUs (AMD EPYC).", "r²SCAN response to a field in VASP, with no result, 2 runs: 109 to 8,851 s each on 16 vCPUs (AMD EPYC)."]}